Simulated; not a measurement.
{"formula": "BaMnS2", "space_group": "Cmcm", "property": "surface energy and band edges", "of": {"face": "(1 3 0)", "termination": "Mn, with BaS at 0.68 Å beneath it as cut"}, "method": {"name": "r²SCAN+rVV10 on a slab", "program": "dft", "known_error": "Magnets with a gap are untested, and on ten faces of other crystals ionisation energies were on average 0.8 eV too low in r²SCAN and 0.4 eV off in HSE06, and up to 1.7 and 1.1 too low."}, "notes": ["The slab was started in the crystal's magnetic order, and no other was tried at the face.", "The band edges are the crystal's own, and leave out the face's states in the gap.", "The moments are sizes, for each element's outermost atoms, however deep those lie. Each is within a sphere whose radius is about 0.4 of its atom's shortest bond, so a change in that bond at the face changes the value by that alone.", "The cut breaks 9.3 Ba–S (3.19 to 3.20 Å) and 3.1 Mn–S (2.39 Å) bonds per nm², for the two new faces together.", "The slab's atoms weren't shaken in DFT, so any distortion that orders the orbitals at the face may have been missed. In our tests with a U on six faces whose ions have a choice of orbitals, shaking lowered two surface energies, by 12 and 23%.", "The slab is bare and stoichiometric. A learned potential (PET-OMat) chose its cut and starting positions, from which r²SCAN+rVV10 relaxed it, with its middle held. A reconstruction may have been missed.", "The remaining notes are on the crystal's structure and ground state.", "A non-collinear magnetic order, of which none was calculated, may be lower.", "Without a U, the gap in r²SCAN+rVV10 of a compound with moments on an open d shell can be several times too narrow.", "r²SCAN+rVV10 can choose the wrong magnetic order, or give one to a crystal that really has none."], "structure": {"cell": {"a": 4.102, "b": 13.968, "c": 6.96}, "sites": [["Ba", "4c", 0, 0.3761, 0.25], ["Mn", "4c", 0, 0.1127, 0.25], ["S", "4a", 0, 0, 0], ["S", "4c", 0, 0.701, 0.25]], "relaxed_in": "r²SCAN+rVV10", "starting_structure": "a calculated one from the Materials Project", "slab": {"atoms": 192, "thickness_A": 18.5, "surface_cell": {"a": 6.96, "b": 37.23, "gamma": 90.0}}}, "values": {"surface_energy_J_per_m2": 0.66, "ionisation_energy_eV": 4.23, "electron_affinity_eV": 2.28, "gap_at_face_eV": 1.68, "filled_surface_states_above_valence_top_eV": 0.27, "tensile_surface_stress_averaged_over_directions_N_per_m": 0.2, "outer_atoms_move_out_from_slab_middle_A": {"Mn": -0.52}, "moment_within_spheres_of_topmost_atoms_μB": {"Mn": 3.88}, "their_moment_within_spheres_in_the_crystal_μB": {"Mn": 3.98}}, "ground_state": {"method": "r²SCAN+rVV10", "program": "dft", "energy_above_hull_meV_per_atom": 0, "magnetic_order": "antiferromagnetic"}, "notes_on_the_results": {"notes": ["A calculation of the band edges in HSE06 failed.", "The remaining notes are on the crystal's structure and ground state.", "The crystal's relaxation began in space group Pnma with 16 atoms in the primitive cell, and ended within 0.03 Å of the higher symmetry of space group Cmcm."]}, "run_times": {"this_property": ["The learned potential PET-OMat, first guess at the structure, which DFT may not use (32 atoms): 11 s on 4 vCPUs (AMD EPYC).", "The learned potential PET-OMat, screening and relaxations of candidate slabs, 4 runs: from 50 s (at most 96 atoms, 1 face) to 3.9 min (at most 200 atoms, 6 faces) on 16 vCPUs, summing to 8.7 min.", "r²SCAN+rVV10 relaxation in a fixed cell, 5 runs (spin-polarised, cell with vacuum): from 31 s (32 atoms, 6 k-points, 5 steps) to 4.0 min (96 atoms, 6 k-points, 6 steps) on 16 vCPUs (AMD EPYC), summing to 11 min.", "r²SCAN+rVV10 relaxation in a fixed cell (192 atoms, 3 k-points, spin-polarised, cell with vacuum, 5 steps): 2.8 min on 32 vCPUs (AMD EPYC).", "r²SCAN+rVV10 single point, 12 runs (spin-polarised): from 15 s (32 atoms, 18 k-points) to 3.8 min (192 atoms, 3 k-points, cell with vacuum) on 16 vCPUs (AMD EPYC), summing to 14 min.", "r²SCAN+rVV10 single point with band energies, 4 runs (spin-polarised): from 14 s (32 atoms, 12 k-points, bands at 1 k-point) to 18 min (192 atoms, 3 k-points, bands at 11 k-points, cell with vacuum) on 16 vCPUs (AMD EPYC), summing to 30 min.", "HSE06 single point (32 atoms, 12 k-points, spin-polarised): 36 s on 32 vCPUs (AMD EPYC).", "HSE06 single point, 2 runs (spin-polarised, cell with vacuum): 1.9 min (32 atoms, 4 k-points) and 2.4 min (64 atoms, 2 k-points) on 16 vCPUs (AMD EPYC).", "HSE06 single point, out of memory (128 atoms, 2 k-points, spin-polarised, cell with vacuum): 15 s on 16 vCPUs (AMD EPYC).", "Together these used 20 vCPU-hours.", "These runs were for 3 cuts of its faces together."]}}